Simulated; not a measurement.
{"formula": "Cu2Cr3TaS8", "space_group": "Pm", "property": "electric field gradients and quadrupole couplings", "method": {"name": "r²SCAN", "program": "dft", "known_error": "In our tests on 74 crystals, none a known magnet or with a U, 83 quadrupole couplings lay typically 10% from the measured ones, but small ones can be far off, and in four salts with nearly degenerate d orbitals Fe's Mössbauer splittings were mostly 1.6 to 3 times too large."}, "notes": ["The gradients are for atoms at rest. Vzz is the tensor's principal value of largest size. A coupling is the size of eQVzz/h, for the isotope's tabulated quadrupole moment Q (Stone, IAEA, INDC(NDS)-0833, 2021). A site's number counts its element's sites in the structure's order.", "Spin–orbit coupling is left out, which can move the gradients at and beside Ta. In our tests it moved some heavy elements' by next to nothing, and Bi's in Bi₂Se₃ by over half.", "The gradients are those of the magnetic state, whose order, uneven filling of the orbitals or slight distortion can give a site a gradient or an asymmetry that the structure's symmetry forbids. Where it makes a site's atoms differ, the largest is given. An NQR line leaves out the hyperfine field of that order, which would split it.", "The remaining notes are on the crystal's structure and ground state.", "Without a U, r²SCAN can turn an insulating sulfide or selenide with moments into a metal, as r²SCAN did GaV₄S₈ in our tests, though most such metals had no gap in HSE06 either.", "r²SCAN can give a metal moments that are too large, or that the real one lacks, and can choose the wrong order."], "caution": "Some of these results are doubtful; see the notes after them.", "structure": {"cell": {"a": 5.947, "b": 3.453, "c": 12.438, "beta": 100.42}, "sites": [["Cu", "1a", 0, 0, 0], ["Cu", "1b", 0.37, 0.5, 0.5828], ["Cr", "1a", 0.428, 0, 0.2952], ["Cr", "1a", 0.9519, 0, 0.7825], ["Cr", "1b", 0.4175, 0.5, 0.8015], ["Ta", "1b", 0.8943, 0.5, 0.2916], ["S", "1a", 0.0513, 0, 0.1802], ["S", "1a", 0.309, 0, 0.9102], ["S", "1a", 0.5602, 0, 0.6859], ["S", "1a", 0.7943, 0, 0.4144], ["S", "1b", 0.0601, 0.5, 0.674], ["S", "1b", 0.2993, 0.5, 0.4024], ["S", "1b", 0.5368, 0.5, 0.1762], ["S", "1b", 0.8084, 0.5, 0.8989]], "relaxed_in": "r²SCAN", "starting_structure": "a calculated one from the Alexandria database"}, "values": {"sites": {"Cu1": {"Vzz_1e21_V_per_m2": -1.71, "asymmetry": 0.07, "Vzz_axis": "at 13° to its shortest bond (to S)", "isotope": "63Cu", "quadrupole_coupling_size_MHz": 9.07, "highest_NQR_line_MHz": 4.54}, "Cu2": {"Vzz_1e21_V_per_m2": -2.84, "asymmetry": 0.06, "Vzz_axis": "towards a neighbouring S", "isotope": "63Cu", "quadrupole_coupling_size_MHz": 15.1, "highest_NQR_line_MHz": 7.55}, "Cr1": {"Vzz_1e21_V_per_m2": 1.86, "asymmetry": 0.66, "isotope": "53Cr", "quadrupole_coupling_size_MHz": 6.73, "highest_NQR_line_MHz": 3.6}, "Cr2": {"Vzz_1e21_V_per_m2": -0.87, "asymmetry": 0.86, "isotope": "53Cr", "quadrupole_coupling_size_MHz": 3.15, "highest_NQR_line_MHz": 1.76}, "Cr3": {"Vzz_1e21_V_per_m2": -0.81, "asymmetry": 0.9, "isotope": "53Cr", "quadrupole_coupling_size_MHz": 2.95, "highest_NQR_line_MHz": 1.66}, "Ta": {"Vzz_1e21_V_per_m2": -9.96, "asymmetry": 0.89, "isotope": "181Ta", "quadrupole_coupling_size_MHz": 763, "highest_NQR_line_MHz": 150}, "S1": {"Vzz_1e21_V_per_m2": -1.11, "asymmetry": 1.0, "isotope": "33S", "quadrupole_coupling_size_MHz": 1.86, "highest_NQR_line_MHz": 1.07}, "S2": {"Vzz_1e21_V_per_m2": 2.67, "asymmetry": 0.54, "isotope": "33S", "quadrupole_coupling_size_MHz": 4.47, "highest_NQR_line_MHz": 2.34}, "S3": {"Vzz_1e21_V_per_m2": -2.88, "asymmetry": 0.64, "isotope": "33S", "quadrupole_coupling_size_MHz": 4.83, "highest_NQR_line_MHz": 2.57}, "S4": {"Vzz_1e21_V_per_m2": 3.98, "asymmetry": 0.48, "isotope": "33S", "quadrupole_coupling_size_MHz": 6.68, "highest_NQR_line_MHz": 3.47}, "S5": {"Vzz_1e21_V_per_m2": 2.83, "asymmetry": 0.67, "isotope": "33S", "quadrupole_coupling_size_MHz": 4.76, "highest_NQR_line_MHz": 2.55}, "S6": {"Vzz_1e21_V_per_m2": -2.33, "asymmetry": 0.12, "isotope": "33S", "quadrupole_coupling_size_MHz": 3.91, "highest_NQR_line_MHz": 1.96}, "S7": {"Vzz_1e21_V_per_m2": -6.17, "asymmetry": 0.2, "isotope": "33S", "quadrupole_coupling_size_MHz": 10.3, "highest_NQR_line_MHz": 5.21}, "S8": {"Vzz_1e21_V_per_m2": -2.71, "asymmetry": 0.7, "isotope": "33S", "quadrupole_coupling_size_MHz": 4.54, "highest_NQR_line_MHz": 2.45}}}, "ground_state": {"method": "r²SCAN", "program": "dft", "energy_above_hull_meV_per_atom": 82, "magnetic_order": "antiferromagnetic", "kind_of_order_is_decided_in_this_method": false}, "notes_on_the_results": {"notes": ["At Cu1, a coarser mesh of k-points changes the gradient by 10%.", "At Cu2, a coarser mesh of k-points changes the gradient by 6%.", "By Löwdin's projections, Cu1's d orbitals hold 9.73 electrons, and dxy + dx²−y² − (dxz + dyz)/2 − dz² is +0.05, with z along the axis of Vzz; Cu2's d orbitals hold 9.73 electrons, and dxy + dx²−y² − (dxz + dyz)/2 − dz² is +0.05, with z along the axis of Vzz. These counts move charge from anions to cations, so they compare only between sites with like neighbours, and to about 0.03 electron. A positive imbalance makes Vzz more positive, but uneven p orbitals, which aren't counted, often outweigh it.", "At Cr1, Cr2, Cr3, Ta, S1, S2, S3, S4, S5, S6, S7 and S8, a coarser mesh of k-points may change the gradient by up to a quarter, or by 0.04 × 10²¹ V/m² where it is small.", "Where the asymmetry is near 1, Vzz's sign and axis say little.", "The remaining notes are on the crystal's structure and ground state.", "The crystal lies 82 meV per atom above another structure of this formula, one from the Materials Project in space group Pmna.", "The magnetic order is undecided, since the lowest states are too close to rank with confidence.", "Against the structure on which the magnetic orders were first compared, the lowest one's relaxation strains the crystal by up to 1.2% and shifts atoms by up to 0.07 Å."]}, "run_times": {"this_property": ["r²SCAN single point with electric field gradients, 2 runs (28 atoms, spin-polarised): 4.3 min (108 k-points) and 7.0 min (216 k-points) on 16 vCPUs (Intel Xeon).", "r²SCAN single point (28 atoms, 176 k-points, spin-polarised): 9.3 min on 16 vCPUs (Intel Xeon).", "Together these used 5.5 vCPU-hours."]}}